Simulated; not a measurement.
{"formula": "Gd2O3", "space_group": "Ia-3", "property": "band gap", "method": {"name": "HSE06, without phonons or spin–orbit coupling", "program": "dft"}, "notes": ["The least direct gap is taken within one spin.", "HSE06 with spin–orbit coupling isn't set up here for magnets.", "The remaining notes are on the crystal's structure and ground state.", "r²SCAN can choose the wrong magnetic order, or give one to a crystal that really has none."], "caution": "The crystal's structure or ground state is in some doubt; see the notes after the results.", "structure": {"cell": {"a": 10.801}, "sites": [["Gd", "8a", 0, 0, 0], ["Gd", "24d", 0.2814, 0, 0.25], ["O", "48e", 0.0993, 0.1408, 0.6293]], "relaxed_in": "r²SCAN", "starting_structure": "a measured one from the Crystallography Open Database"}, "values": {"band_gap_eV": 5.15, "gap_type": "indirect, but nearly direct", "valence_top_at": "H", "conduction_bottom_at": "Γ", "least_direct_gap_eV": 5.18, "least_direct_gap_at": "Γ", "band_gap_with_spin_orbit_eV": null}, "measured": ["The measured band gap is 5.4 eV, at an unstated temperature, taken here to be of the form with space group Ia-3 (quoted by Canning et al., arXiv:1008.2627, 2010).", "A measured gap includes the effects of vibrations and of spin–orbit coupling, which usually narrow it, and an optical one is lower again by the exciton's binding. Where the gap is indirect, a value that isn't said to be direct or indirect may be the lowest direct gap.", "Measured: band gap 5.6 eV.", "Measured: band gap 5.3 eV (approximate).", "Measured on Gd2O3 (C2/m): optical gap 5.1 eV (roughly, at an unstated temperature, by electron energy-loss spectroscopy, on a thinned polycrystal)."], "ground_state": {"method": "r²SCAN", "program": "dft", "energy_above_hull_meV_per_atom": 0, "band_gap_eV": 3.91, "magnetic_order": "ferrimagnetic", "kind_of_order_is_decided_in_this_method": false}, "notes_on_the_results": {"notes": ["Both edges belong to the spin of the positive moments.", "The remaining notes are on the crystal's structure and ground state.", "The magnetic order is undecided, since the lowest states are too close to rank with confidence. Its opposed Gd moments are equal, as in an antiferromagnet, and it counts as ferrimagnetic only because no symmetry relates their sites."], "on_the_method": {"known_error": "In our tests on crystals other than halides to which it gave 4 to 6 eV, HSE06 missed 14 measured band gaps by 0.4 eV on average, nearly always too narrow, and 28 edges of absorption by as much, either way."}}, "run_times": {"this_property": ["HSE06 single point (40 atoms, 2×2×2 k-mesh, spin-polarised): 13 min on 16 vCPUs (AMD EPYC)."]}}